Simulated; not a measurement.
{"material": "Fm-3m HfN(100) on I4/mmm In(001)", "family": "joints between two conductors", "design": {"substrate": "In", "film": "HfN", "fit": 1}, "method": "One abrupt interface between two stoichiometric slabs in vacuum, at 0 K, with the film strained to the substrate. Indices are on the axes of each space group's standard setting. Each crystal was relaxed beforehand in r²SCAN+rVV10 in VASP. The learned potential PET-MAD ranked its faces and endings, and with D3 chose the arrangement, and but for magnetic metals and some other magnets set the film's thinning and inner displacements and each slab's far face, which DFT holds as they are. r²SCAN+rVV10 in our DFT code (PAW, 480 eV, dipole correction) relaxed up to 6 Å on each side of the interface, and the same atoms of each slab alone, for up to three pairs of endings. The values are those of the pair with the highest work of separation less the cost of its two cuts, which is the potential's less what the bare slabs gain in DFT.", "check_against_measurements": {"summary": "The works were compared with published values for 30 pairs. The 6 pairs of solid elements, whose values rest on estimated surface energies, were 0.27 J/m² off (root mean square), but the 24 of a metal on a carbide, nitride or boride, mostly measured as liquid drops and then raised by 28% (the median by which the solid metals' calculated surface energies exceed their liquids' measured surface tensions), were 1.3 J/m² too high on average, and their differences hardly beat predicting none (1.15 against 1.26 J/m²). The work functions of 41 faces, nearly all of elements, were 0.31 eV off, and 0.11 eV too low on average. Works between other compounds, and the distance, are unchecked. About a fifth of the library was added after this comparison: most of its magnets, ordered alloys and semimetals, every crystal of over 24 atoms, and those with Pr, Nd or a noble gas.", "properties": {"work of separation": {"bar": "missed, with an error in a change of 1.18 J/m², against a bar of 0.45 and 1.44 for predicting no change", "least_change_taken_as_resolved": "1.45 J/m²"}, "contact potential": {"bar": "missed, with an error in a change of 0.41 eV, against a bar of 0.30 and 0.82 for predicting no change", "least_change_taken_as_resolved": "0.45 eV"}}}, "warnings": ["Nothing tests how far the two crystals would react in time, or whether this interface could be grown. Other faces, endings or oxygen contents can give very different values."], "caution": "Some of these results are doubtful; see the notes after them.", "substrate": {"formula": "In", "space_group": "I4/mmm", "face": "(001)", "cells_in_the_ending": 1, "outer_planes_before_relaxing": "In, In at 2.4 Å", "bare_work_function_eV": 3.96}, "film": {"formula": "HfN", "space_group": "Fm-3m", "face": "(100)", "cells_in_the_ending": 1, "outer_planes_before_relaxing": "HfN, HfN at 2.3 Å", "on_the_relaxed_bare_face": "each element's outermost atom lies at a depth of 0.0 Å for N and 0.2 Å for Hf", "note": "The lattice lengths are the unstrained crystal's, and the bare levels the strained film's.", "bare_work_function_eV": 2.29}, "fit": "1 cell of HfN(100) on 1 of In(001), with [01-1] along [100], in 10.9 Å² and 17 atoms; the film is strained by +3.6% and +3.6% in the plane and −1.0% along its normal", "values": {"work_of_separation_J_per_m2": 1.31, "shortest_distance_across_A": 2.56, "contact_potential_eV": -1.67}, "standard_errors": {}, "definitions": {"work_of_separation_J_per_m2": "The energy to part the interface into two relaxed slabs, with the film still strained.", "shortest_distance_across_A": "The shortest distance between an atom of the substrate and one of the film.", "contact_potential_eV": "The film's work function less the substrate's, on the bare faces that join."}, "search": ["the learned potential PET-MAD, with D3's dispersion, relaxed 32 placings, and has a work of separation of 1.32 J/m² for this one", "HfN ends, before relaxing and in one cell of its face, in HfN, HfN at 2.3 Å"], "other_endings": [], "bonding": "shortest distance across 2.56 Å (N–In, the film's atom first); contacts within 1.17 times their covalent radii and 0.7 Å of both atoms' shortest: none", "structure": {"cell_A": [[3.307, 0.0, 0.0], [0.0, 3.307, 0.0], [0.0, 0.0, 38.4]], "symbols": "In In In In In Hf N Hf N Hf N Hf N Hf N Hf N", "substrate_atoms": 5, "positions_from_the_learned_potential_A": [[0.0, 3.31, 7.43], [1.65, 1.65, 9.79], [0.0, 0.0, 12.14], [1.66, 1.66, 14.39], [1.65, 1.75, 17.35], [1.65, 1.73, 30.8], [3.3, 0.08, 30.97], [3.3, 0.08, 28.67], [1.65, 1.73, 28.7], [1.64, 1.73, 26.44], [3.3, 0.08, 26.44], [3.3, 0.08, 24.21], [1.65, 1.73, 24.23], [1.65, 1.73, 22.0], [3.3, 0.08, 21.9], [3.3, 0.08, 19.68], [1.65, 1.73, 19.83]], "relaxed_positions_A": [[0.0, 3.31, 7.43], [1.65, 1.65, 9.79], [0.0, 0.0, 12.14], [1.66, 1.64, 14.47], [1.65, 1.76, 17.4], [1.65, 1.73, 30.88], [3.31, 0.07, 31.05], [3.3, 0.07, 28.75], [1.65, 1.73, 28.78], [1.65, 1.73, 26.52], [3.3, 0.08, 26.52], [3.3, 0.08, 24.3], [1.65, 1.73, 24.32], [1.65, 1.73, 22.1], [3.3, 0.08, 21.99], [3.3, 0.08, 19.78], [1.65, 1.73, 19.96]], "largest_force_eV_per_A": 0.03}, "notes_on_the_results": {"warnings": ["The joined cell has rearranged, moving an atom of In in In by 2.5 Å, and another search could end elsewhere.", "The calculated cell of In differs in shape from its measured one by over 5%, so the fit and the strains may not be the real crystal's."]}, "run_times": ["structure search with the learned potential PET-MAD and D3 (17 atoms): 52 s on 16 vCPUs (AMD EPYC).", "r²SCAN+rVV10 relaxation of a slab in our DFT code, 3 runs (5 to 17 atoms): 24 to 64 s each on 16 vCPUs (AMD EPYC, Intel Xeon).", "r²SCAN+rVV10 single point of a slab in our DFT code, 3 runs (5 to 17 atoms): 5 to 30 s each on 16 vCPUs (AMD EPYC, Intel Xeon)."]}